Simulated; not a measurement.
{"series": "H at the O vacancy of amorphous InGaZn₄O₇ in a stack of amorphous HfO₂ on amorphous InGaZn₄O₇, by its depth at interface 1, amorphous InGaZn₄O₇ under amorphous HfO₂", "what_changes": "its depth, and with it the local bonds and strain, which differ from site to site", "about": "These values are gathered from the members' own records, and the series may have further members that aren't given here. A pair of members is compared in the methods that have both. The methods disagree on it if two put it in opposite orders, each by more than any stated margin, and it's otherwise too close to tell if one is within that margin. Signs are counted likewise. A percentage is null where the mean size is within the margin. Agreement between methods doesn't show that they're right.", "quantities": [{"quantity": "the binding energy against the free atoms or radicals, in eV, with the Fermi level at mid-gap in amorphous InGaZn₄O₇", "methods_and_checks": ["Plane-wave PAW DFT, with waves that fade out about a cutoff of 510 eV and end at 561, the one k-point (¼, ¼, ¼) and 0.01 eV of Gaussian smearing. The meta-GGA r²SCAN and the screened hybrid HSE06 each relaxed all the atoms, at a fixed lattice. The learned potential PET-MAD proposed the forms. Each defect is in its lowest held charge, and a group such as OH is whole unless a note says otherwise. A layer's band edges are calculated apart, in the same functional on a k-mesh, and lined up by the potential at its inner atoms. They are the bulk material's, and lack a thin layer's confinement, though a monolayer's are those of the lone sheet. A crystal's have r²SCAN's shift from spin–orbit coupling, which nothing else has, and a glass's lie in the tails of its bands. Against 10 measured activation energies of H₂'s reaction with dangling bonds and of the H's loss, with zero-point terms, HSE06 was 0.35 eV off on average (16% of their size). That missed our marks, but beat predicting no change between like cases. The others' mean misses were: HISS 0.36 eV (17%), r²SCAN 0.39 eV (18%). At the Si and Ge of a channel, its barriers counted from H₂ in the gas were on average 0.33 eV too low (21%), and its energies to free an H atom 0.48 eV too high (18%). Some of the measured barriers count from H₂ dissolved in the oxide, which could move that first error by 0.1 eV (6%) either way. Those are all in Si, SiGe, SiC or SiO₂, and no other material's, passivant's or step's energy was checked. r²SCAN's anharmonic X–H stretches were on average 2.6% from 12 measured ones, some of them on free surfaces. That failed our check, as it did no better between like cases than predicting no change. Against 10 measured levels of dangling bonds at Si and SiC under SiO₂, HSE06 was 0.58 eV off on average (28% of the gap). That failed our check, as it did no better between like cases than predicting no change. On Si its +1/0 levels were on average 0.31 eV too low (28%), and its 0/−1 levels 0.13 eV too high (12%). On SiC those of a C adatom over a second-layer C, which may not be the measured centre, were 2.01 eV too high (62%). Against 46 measured levels of main-group defects in bulk crystals, placed in the middle of such stacks' channels, HSE06 gave a value for 43, and was 0.13 eV off on average (7% of the gap). That missed our marks, but beat predicting no change between like cases. Against 24 measured levels of transition metals placed likewise, HSE06 was 0.18 eV off on average (13% of the gap). That passed our check. Against 9 measured levels in insulators, which are less surely assigned, HSE06 gave a value for 7, and was 0.54 eV off on average (8% of the insulator's calculated gap), mostly too low. That missed our marks, but beat predicting no change between like cases. Against 36 measured valence offsets at insulators, HSE06 was 0.73 eV off on average (36% of their size), mostly too low. That missed our marks, but beat predicting no change between like cases. HSE06's isotropic hyperfine couplings were a median of 22% from 9 measured ones. That missed our marks, but beat predicting no change between like cases."], "members": [{"member": "at a depth of 0.6 Å (O142, which was bonded to one Ga, one Hf and one Zn)", "note": "At mid-gap HSE06 has the charge +2 when bare, and +3 with the passivant. In HSE06's charge +3 the passivant has left the vacancy's neighbours, and bonds only to O213. The vacancy has itself moved or spread, so that charge's energies and levels include a rearrangement. In HSE06's charge +2 the passivant has left the vacancy's neighbours, and bonds only to O254. The vacancy has itself moved or spread, so that charge's energies and levels include a rearrangement. This site's other passivants may count from the higher form, so their energies needn't compare with these. Bare: In HSE06's charge +2 the form given has rebonded, so that the defect left the site at which it was made, or spread into the glass. A level to a charge that stayed includes that rearrangement, which needn't be undone when the carrier returns. Bare: In r²SCAN charge +2 lies 1.48 eV lower, by its relaxation alone, once the defect has moved in another way, which isn't counted here. With the passivant: In r²SCAN charge +3 lies 0.62 eV lower, by its relaxation alone, once the defect has moved to a site nearby, which isn't counted here. With the passivant: In HSE06 these atoms have left their sites in the clean stack, by up to 1.7 Å: in charge +3, O104; in charge +2, O190. The energies and levels of such a charge include that rearrangement. With the passivant: In charge +1 the atoms ended in different forms in HSE06 and r²SCAN, so part of their difference is one of structure. With the passivant: In HSE06's charge +3 the stack has rebonded well beyond the defect, and an atom over 5 Å away has moved by over 1 Å. Its energy and levels include that rearrangement. "}, {"member": "at a depth of 1.8 Å (O92, which was bonded to two Zn, one Ga and one In)", "note": "At mid-gap HSE06 has the charge +2 when bare, and +3 with the passivant. In HSE06's charge +3 the passivant has left the vacancy's neighbours, and bonds only to O137. That charge's energies and levels are those of the open vacancy with the passivant beside it. In HSE06's charge +2 the passivant has left the vacancy's neighbours, and bonds only to O111. The vacancy has itself moved or spread, so that charge's energies and levels include a rearrangement. In HSE06's charge +1 the passivant has left the vacancy's neighbours, and bonds only to O111. The vacancy has itself moved or spread, so that charge's energies and levels include a rearrangement. With the passivant: In HSE06 these atoms have left their sites in the clean stack, by up to 1.9 Å: in charge +2 and +1, O83. The energies and levels of such a charge include that rearrangement.", "HISS": 4.04, "r²SCAN": 3.57}, {"member": "at a depth of 2.7 Å (O84, which was bonded to three Zn and one Ga)", "note": "At mid-gap HSE06 has the charge +2 when bare, and +3 with the passivant. Bare: In HSE06's charge +2 the atoms that have moved or rebonded reach nearly or right across the cell, so that form may need its own periodic images. In HSE06's charge +3 the passivant has left the vacancy's neighbours, and bonds only to O201. That charge's energies and levels are those of the open vacancy with the passivant beside it. Bare: In HSE06's charge +2 the stack has rebonded well beyond the defect, and an atom over 5 Å away has moved by over 1 Å. Its energy and levels include that rearrangement. With the passivant: In HSE06 these atoms have left their sites in the clean stack, by up to 1.9 Å: in charge +3, Zn31. The energies and levels of such a charge include that rearrangement. With the passivant: In HSE06's charge +3 the stack has rebonded well beyond the defect, and an atom over 5 Å away has moved by over 1 Å. Its energy and levels include that rearrangement.", "HISS": 4.0}, {"member": "at a depth of 6.7 Å (O86, which was bonded to two Ga and one Zn)", "note": "At mid-gap HSE06 has the charge +2 when bare, and +3 with the passivant. Bare: In HSE06's charge +2 the atoms that have moved or rebonded reach nearly or right across the cell, so that form may need its own periodic images. In HSE06's charge +3 the passivant has left the vacancy's neighbours, and bonds only to O118. That charge's energies and levels are those of the open vacancy with the passivant beside it. Bare: In charge +1 the atoms ended in different forms in HSE06 and r²SCAN, so part of their difference is one of structure. With the passivant: In HSE06 these atoms have left their sites in the clean stack, by up to 1.8 Å: in charge +3, Zn39. The energies and levels of such a charge include that rearrangement. With the passivant: In charge +3 the atoms ended in different forms in HSE06 and r²SCAN, so part of their difference is one of structure. With the passivant: In HSE06's charge +3 the stack has rebonded well beyond the defect, and an atom over 5 Å away has moved by over 1 Å. Its energy and levels include that rearrangement.", "HSE06": 3.52, "HISS": 3.69, "r²SCAN": 3.22}]}, {"quantity": "the energy that passivation takes up, in eV, with atoms exchanged with their elements and the Fermi level at mid-gap in amorphous InGaZn₄O₇", "methods_and_checks": ["Plane-wave PAW DFT, with waves that fade out about a cutoff of 510 eV and end at 561, the one k-point (¼, ¼, ¼) and 0.01 eV of Gaussian smearing. The meta-GGA r²SCAN and the screened hybrid HSE06 each relaxed all the atoms, at a fixed lattice. The learned potential PET-MAD proposed the forms. Each defect is in its lowest held charge, and a group such as OH is whole unless a note says otherwise. A layer's band edges are calculated apart, in the same functional on a k-mesh, and lined up by the potential at its inner atoms. They are the bulk material's, and lack a thin layer's confinement, though a monolayer's are those of the lone sheet. A crystal's have r²SCAN's shift from spin–orbit coupling, which nothing else has, and a glass's lie in the tails of its bands. Against 10 measured activation energies of H₂'s reaction with dangling bonds and of the H's loss, with zero-point terms, HSE06 was 0.35 eV off on average (16% of their size). That missed our marks, but beat predicting no change between like cases. The others' mean misses were: HISS 0.36 eV (17%), r²SCAN 0.39 eV (18%). At the Si and Ge of a channel, its barriers counted from H₂ in the gas were on average 0.33 eV too low (21%), and its energies to free an H atom 0.48 eV too high (18%). Some of the measured barriers count from H₂ dissolved in the oxide, which could move that first error by 0.1 eV (6%) either way. Those are all in Si, SiGe, SiC or SiO₂, and no other material's, passivant's or step's energy was checked. r²SCAN's anharmonic X–H stretches were on average 2.6% from 12 measured ones, some of them on free surfaces. That failed our check, as it did no better between like cases than predicting no change. Against 10 measured levels of dangling bonds at Si and SiC under SiO₂, HSE06 was 0.58 eV off on average (28% of the gap). That failed our check, as it did no better between like cases than predicting no change. On Si its +1/0 levels were on average 0.31 eV too low (28%), and its 0/−1 levels 0.13 eV too high (12%). On SiC those of a C adatom over a second-layer C, which may not be the measured centre, were 2.01 eV too high (62%). Against 46 measured levels of main-group defects in bulk crystals, placed in the middle of such stacks' channels, HSE06 gave a value for 43, and was 0.13 eV off on average (7% of the gap). That missed our marks, but beat predicting no change between like cases. Against 24 measured levels of transition metals placed likewise, HSE06 was 0.18 eV off on average (13% of the gap). That passed our check. Against 9 measured levels in insulators, which are less surely assigned, HSE06 gave a value for 7, and was 0.54 eV off on average (8% of the insulator's calculated gap), mostly too low. That missed our marks, but beat predicting no change between like cases. Against 36 measured valence offsets at insulators, HSE06 was 0.73 eV off on average (36% of their size), mostly too low. That missed our marks, but beat predicting no change between like cases. HSE06's isotropic hyperfine couplings were a median of 22% from 9 measured ones. That missed our marks, but beat predicting no change between like cases."], "members": [{"member": "at a depth of 0.6 Å (O142, which was bonded to one Ga, one Hf and one Zn)", "note": "At mid-gap HSE06 has the charge +2 when bare, and +3 with the passivant. In HSE06's charge +3 the passivant has left the vacancy's neighbours, and bonds only to O213. The vacancy has itself moved or spread, so that charge's energies and levels include a rearrangement. In HSE06's charge +2 the passivant has left the vacancy's neighbours, and bonds only to O254. The vacancy has itself moved or spread, so that charge's energies and levels include a rearrangement. This site's other passivants may count from the higher form, so their energies needn't compare with these. Bare: In HSE06's charge +2 the form given has rebonded, so that the defect left the site at which it was made, or spread into the glass. A level to a charge that stayed includes that rearrangement, which needn't be undone when the carrier returns. Bare: In r²SCAN charge +2 lies 1.48 eV lower, by its relaxation alone, once the defect has moved in another way, which isn't counted here. With the passivant: In r²SCAN charge +3 lies 0.62 eV lower, by its relaxation alone, once the defect has moved to a site nearby, which isn't counted here. With the passivant: In HSE06 these atoms have left their sites in the clean stack, by up to 1.7 Å: in charge +3, O104; in charge +2, O190. The energies and levels of such a charge include that rearrangement. With the passivant: In charge +1 the atoms ended in different forms in HSE06 and r²SCAN, so part of their difference is one of structure. With the passivant: In HSE06's charge +3 the stack has rebonded well beyond the defect, and an atom over 5 Å away has moved by over 1 Å. Its energy and levels include that rearrangement. "}, {"member": "at a depth of 1.8 Å (O92, which was bonded to two Zn, one Ga and one In)", "note": "At mid-gap HSE06 has the charge +2 when bare, and +3 with the passivant. In HSE06's charge +3 the passivant has left the vacancy's neighbours, and bonds only to O137. That charge's energies and levels are those of the open vacancy with the passivant beside it. In HSE06's charge +2 the passivant has left the vacancy's neighbours, and bonds only to O111. The vacancy has itself moved or spread, so that charge's energies and levels include a rearrangement. In HSE06's charge +1 the passivant has left the vacancy's neighbours, and bonds only to O111. The vacancy has itself moved or spread, so that charge's energies and levels include a rearrangement. With the passivant: In HSE06 these atoms have left their sites in the clean stack, by up to 1.9 Å: in charge +2 and +1, O83. The energies and levels of such a charge include that rearrangement.", "HSE06": -1.62, "HISS": -1.78, "r²SCAN": -1.23}, {"member": "at a depth of 2.7 Å (O84, which was bonded to three Zn and one Ga)", "note": "At mid-gap HSE06 has the charge +2 when bare, and +3 with the passivant. Bare: In HSE06's charge +2 the atoms that have moved or rebonded reach nearly or right across the cell, so that form may need its own periodic images. In HSE06's charge +3 the passivant has left the vacancy's neighbours, and bonds only to O201. That charge's energies and levels are those of the open vacancy with the passivant beside it. Bare: In HSE06's charge +2 the stack has rebonded well beyond the defect, and an atom over 5 Å away has moved by over 1 Å. Its energy and levels include that rearrangement. With the passivant: In HSE06 these atoms have left their sites in the clean stack, by up to 1.9 Å: in charge +3, Zn31. The energies and levels of such a charge include that rearrangement. With the passivant: In HSE06's charge +3 the stack has rebonded well beyond the defect, and an atom over 5 Å away has moved by over 1 Å. Its energy and levels include that rearrangement."}, {"member": "at a depth of 6.7 Å (O86, which was bonded to two Ga and one Zn)", "note": "At mid-gap HSE06 has the charge +2 when bare, and +3 with the passivant. Bare: In HSE06's charge +2 the atoms that have moved or rebonded reach nearly or right across the cell, so that form may need its own periodic images. In HSE06's charge +3 the passivant has left the vacancy's neighbours, and bonds only to O118. That charge's energies and levels are those of the open vacancy with the passivant beside it. Bare: In charge +1 the atoms ended in different forms in HSE06 and r²SCAN, so part of their difference is one of structure. With the passivant: In HSE06 these atoms have left their sites in the clean stack, by up to 1.8 Å: in charge +3, Zn39. The energies and levels of such a charge include that rearrangement. With the passivant: In charge +3 the atoms ended in different forms in HSE06 and r²SCAN, so part of their difference is one of structure. With the passivant: In HSE06's charge +3 the stack has rebonded well beyond the defect, and an atom over 5 Å away has moved by over 1 Å. Its energy and levels include that rearrangement.", "HSE06": -1.25, "HISS": -1.42, "r²SCAN": -0.89}]}, {"quantity": "the level +3/+2 with the passivant, in eV over the valence edge of amorphous InGaZn₄O₇", "methods_and_checks": ["Plane-wave PAW DFT, with waves that fade out about a cutoff of 510 eV and end at 561, the one k-point (¼, ¼, ¼) and 0.01 eV of Gaussian smearing. The meta-GGA r²SCAN and the screened hybrid HSE06 each relaxed all the atoms, at a fixed lattice. The learned potential PET-MAD proposed the forms. Each defect is in its lowest held charge, and a group such as OH is whole unless a note says otherwise. A layer's band edges are calculated apart, in the same functional on a k-mesh, and lined up by the potential at its inner atoms. They are the bulk material's, and lack a thin layer's confinement, though a monolayer's are those of the lone sheet. A crystal's have r²SCAN's shift from spin–orbit coupling, which nothing else has, and a glass's lie in the tails of its bands. Against 10 measured activation energies of H₂'s reaction with dangling bonds and of the H's loss, with zero-point terms, HSE06 was 0.35 eV off on average (16% of their size). That missed our marks, but beat predicting no change between like cases. The others' mean misses were: HISS 0.36 eV (17%), r²SCAN 0.39 eV (18%). At the Si and Ge of a channel, its barriers counted from H₂ in the gas were on average 0.33 eV too low (21%), and its energies to free an H atom 0.48 eV too high (18%). Some of the measured barriers count from H₂ dissolved in the oxide, which could move that first error by 0.1 eV (6%) either way. Those are all in Si, SiGe, SiC or SiO₂, and no other material's, passivant's or step's energy was checked. r²SCAN's anharmonic X–H stretches were on average 2.6% from 12 measured ones, some of them on free surfaces. That failed our check, as it did no better between like cases than predicting no change. Against 10 measured levels of dangling bonds at Si and SiC under SiO₂, HSE06 was 0.58 eV off on average (28% of the gap). That failed our check, as it did no better between like cases than predicting no change. On Si its +1/0 levels were on average 0.31 eV too low (28%), and its 0/−1 levels 0.13 eV too high (12%). On SiC those of a C adatom over a second-layer C, which may not be the measured centre, were 2.01 eV too high (62%). Against 46 measured levels of main-group defects in bulk crystals, placed in the middle of such stacks' channels, HSE06 gave a value for 43, and was 0.13 eV off on average (7% of the gap). That missed our marks, but beat predicting no change between like cases. Against 24 measured levels of transition metals placed likewise, HSE06 was 0.18 eV off on average (13% of the gap). That passed our check. Against 9 measured levels in insulators, which are less surely assigned, HSE06 gave a value for 7, and was 0.54 eV off on average (8% of the insulator's calculated gap), mostly too low. That missed our marks, but beat predicting no change between like cases. Against 36 measured valence offsets at insulators, HSE06 was 0.73 eV off on average (36% of their size), mostly too low. That missed our marks, but beat predicting no change between like cases. HSE06's isotropic hyperfine couplings were a median of 22% from 9 measured ones. That missed our marks, but beat predicting no change between like cases."], "members": [{"member": "at a depth of 0.6 Å (O142, which was bonded to one Ga, one Hf and one Zn)", "note": "In HSE06 these two charges are never the lowest together. In HSE06's charge +3 the passivant has left the vacancy's neighbours, and bonds only to O213. The vacancy has itself moved or spread, so that charge's energies and levels include a rearrangement. In HSE06's charge +2 the passivant has left the vacancy's neighbours, and bonds only to O254. The vacancy has itself moved or spread, so that charge's energies and levels include a rearrangement. This site's other passivants may count from the higher form, so their energies needn't compare with these. Bare: In HSE06's charge +2 the form given has rebonded, so that the defect left the site at which it was made, or spread into the glass. A level to a charge that stayed includes that rearrangement, which needn't be undone when the carrier returns. Bare: In r²SCAN charge +2 lies 1.48 eV lower, by its relaxation alone, once the defect has moved in another way, which isn't counted here. With the passivant: In r²SCAN charge +3 lies 0.62 eV lower, by its relaxation alone, once the defect has moved to a site nearby, which isn't counted here. With the passivant: In HSE06 these atoms have left their sites in the clean stack, by up to 1.7 Å: in charge +3, O104; in charge +2, O190. The energies and levels of such a charge include that rearrangement. With the passivant: In charge +1 the atoms ended in different forms in HSE06 and r²SCAN, so part of their difference is one of structure. With the passivant: In HSE06's charge +3 the stack has rebonded well beyond the defect, and an atom over 5 Å away has moved by over 1 Å. Its energy and levels include that rearrangement. "}, {"member": "at a depth of 1.8 Å (O92, which was bonded to two Zn, one Ga and one In)", "note": "In HSE06 these two charges are never the lowest together. In HSE06's charge +3 the passivant has left the vacancy's neighbours, and bonds only to O137. That charge's energies and levels are those of the open vacancy with the passivant beside it. In HSE06's charge +2 the passivant has left the vacancy's neighbours, and bonds only to O111. The vacancy has itself moved or spread, so that charge's energies and levels include a rearrangement. In HSE06's charge +1 the passivant has left the vacancy's neighbours, and bonds only to O111. The vacancy has itself moved or spread, so that charge's energies and levels include a rearrangement. With the passivant: In HSE06 these atoms have left their sites in the clean stack, by up to 1.9 Å: in charge +2 and +1, O83. The energies and levels of such a charge include that rearrangement.", "HSE06": 2.86, "HISS": 3.59, "TASK": 2.17}]}, {"quantity": "the level +3/+1 with the passivant, in eV over the valence edge of amorphous InGaZn₄O₇", "methods_and_checks": ["Plane-wave PAW DFT, with waves that fade out about a cutoff of 510 eV and end at 561, the one k-point (¼, ¼, ¼) and 0.01 eV of Gaussian smearing. The meta-GGA r²SCAN and the screened hybrid HSE06 each relaxed all the atoms, at a fixed lattice. The learned potential PET-MAD proposed the forms. Each defect is in its lowest held charge, and a group such as OH is whole unless a note says otherwise. A layer's band edges are calculated apart, in the same functional on a k-mesh, and lined up by the potential at its inner atoms. They are the bulk material's, and lack a thin layer's confinement, though a monolayer's are those of the lone sheet. A crystal's have r²SCAN's shift from spin–orbit coupling, which nothing else has, and a glass's lie in the tails of its bands. Against 10 measured activation energies of H₂'s reaction with dangling bonds and of the H's loss, with zero-point terms, HSE06 was 0.35 eV off on average (16% of their size). That missed our marks, but beat predicting no change between like cases. The others' mean misses were: HISS 0.36 eV (17%), r²SCAN 0.39 eV (18%). At the Si and Ge of a channel, its barriers counted from H₂ in the gas were on average 0.33 eV too low (21%), and its energies to free an H atom 0.48 eV too high (18%). Some of the measured barriers count from H₂ dissolved in the oxide, which could move that first error by 0.1 eV (6%) either way. Those are all in Si, SiGe, SiC or SiO₂, and no other material's, passivant's or step's energy was checked. r²SCAN's anharmonic X–H stretches were on average 2.6% from 12 measured ones, some of them on free surfaces. That failed our check, as it did no better between like cases than predicting no change. Against 10 measured levels of dangling bonds at Si and SiC under SiO₂, HSE06 was 0.58 eV off on average (28% of the gap). That failed our check, as it did no better between like cases than predicting no change. On Si its +1/0 levels were on average 0.31 eV too low (28%), and its 0/−1 levels 0.13 eV too high (12%). On SiC those of a C adatom over a second-layer C, which may not be the measured centre, were 2.01 eV too high (62%). Against 46 measured levels of main-group defects in bulk crystals, placed in the middle of such stacks' channels, HSE06 gave a value for 43, and was 0.13 eV off on average (7% of the gap). That missed our marks, but beat predicting no change between like cases. Against 24 measured levels of transition metals placed likewise, HSE06 was 0.18 eV off on average (13% of the gap). That passed our check. Against 9 measured levels in insulators, which are less surely assigned, HSE06 gave a value for 7, and was 0.54 eV off on average (8% of the insulator's calculated gap), mostly too low. That missed our marks, but beat predicting no change between like cases. Against 36 measured valence offsets at insulators, HSE06 was 0.73 eV off on average (36% of their size), mostly too low. That missed our marks, but beat predicting no change between like cases. HSE06's isotropic hyperfine couplings were a median of 22% from 9 measured ones. That missed our marks, but beat predicting no change between like cases."], "members": [{"member": "at a depth of 0.6 Å (O142, which was bonded to one Ga, one Hf and one Zn)", "note": "In HSE06's charge +3 the passivant has left the vacancy's neighbours, and bonds only to O213. The vacancy has itself moved or spread, so that charge's energies and levels include a rearrangement. In HSE06's charge +2 the passivant has left the vacancy's neighbours, and bonds only to O254. The vacancy has itself moved or spread, so that charge's energies and levels include a rearrangement. This site's other passivants may count from the higher form, so their energies needn't compare with these. Bare: In HSE06's charge +2 the form given has rebonded, so that the defect left the site at which it was made, or spread into the glass. A level to a charge that stayed includes that rearrangement, which needn't be undone when the carrier returns. Bare: In r²SCAN charge +2 lies 1.48 eV lower, by its relaxation alone, once the defect has moved in another way, which isn't counted here. With the passivant: In r²SCAN charge +3 lies 0.62 eV lower, by its relaxation alone, once the defect has moved to a site nearby, which isn't counted here. With the passivant: In HSE06 these atoms have left their sites in the clean stack, by up to 1.7 Å: in charge +3, O104; in charge +2, O190. The energies and levels of such a charge include that rearrangement. With the passivant: In charge +1 the atoms ended in different forms in HSE06 and r²SCAN, so part of their difference is one of structure. With the passivant: In HSE06's charge +3 the stack has rebonded well beyond the defect, and an atom over 5 Å away has moved by over 1 Å. Its energy and levels include that rearrangement. "}, {"member": "at a depth of 1.8 Å (O92, which was bonded to two Zn, one Ga and one In)", "note": "In HSE06's charge +3 the passivant has left the vacancy's neighbours, and bonds only to O137. That charge's energies and levels are those of the open vacancy with the passivant beside it. In HSE06's charge +2 the passivant has left the vacancy's neighbours, and bonds only to O111. The vacancy has itself moved or spread, so that charge's energies and levels include a rearrangement. In HSE06's charge +1 the passivant has left the vacancy's neighbours, and bonds only to O111. The vacancy has itself moved or spread, so that charge's energies and levels include a rearrangement. With the passivant: In HSE06 these atoms have left their sites in the clean stack, by up to 1.9 Å: in charge +2 and +1, O83. The energies and levels of such a charge include that rearrangement.", "HSE06": 2.69, "HISS": 3.36, "TASK": 2.05, "r²SCAN": 1.77}, {"member": "at a depth of 2.7 Å (O84, which was bonded to three Zn and one Ga)", "note": "In HSE06's charge +3 the passivant has left the vacancy's neighbours, and bonds only to O201. That charge's energies and levels are those of the open vacancy with the passivant beside it. Bare: In HSE06's charge +2 the stack has rebonded well beyond the defect, and an atom over 5 Å away has moved by over 1 Å. Its energy and levels include that rearrangement. With the passivant: In HSE06 these atoms have left their sites in the clean stack, by up to 1.9 Å: in charge +3, Zn31. The energies and levels of such a charge include that rearrangement. With the passivant: In HSE06's charge +3 the stack has rebonded well beyond the defect, and an atom over 5 Å away has moved by over 1 Å. Its energy and levels include that rearrangement.", "HSE06": 2.75, "HISS": 3.24, "TASK": 1.92, "r²SCAN": 1.78}, {"member": "at a depth of 6.7 Å (O86, which was bonded to two Ga and one Zn)", "note": "In HSE06's charge +3 the passivant has left the vacancy's neighbours, and bonds only to O118. That charge's energies and levels are those of the open vacancy with the passivant beside it. Bare: In charge +1 the atoms ended in different forms in HSE06 and r²SCAN, so part of their difference is one of structure. With the passivant: In HSE06 these atoms have left their sites in the clean stack, by up to 1.8 Å: in charge +3, Zn39. The energies and levels of such a charge include that rearrangement. With the passivant: In charge +3 the atoms ended in different forms in HSE06 and r²SCAN, so part of their difference is one of structure. With the passivant: In HSE06's charge +3 the stack has rebonded well beyond the defect, and an atom over 5 Å away has moved by over 1 Å. Its energy and levels include that rearrangement.", "HSE06": 2.63, "HISS": 3.18, "TASK": 1.77, "r²SCAN": 1.67}]}, {"quantity": "the level +2/+1 with the passivant, in eV over the valence edge of amorphous InGaZn₄O₇", "methods_and_checks": ["Plane-wave PAW DFT, with waves that fade out about a cutoff of 510 eV and end at 561, the one k-point (¼, ¼, ¼) and 0.01 eV of Gaussian smearing. The meta-GGA r²SCAN and the screened hybrid HSE06 each relaxed all the atoms, at a fixed lattice. The learned potential PET-MAD proposed the forms. Each defect is in its lowest held charge, and a group such as OH is whole unless a note says otherwise. A layer's band edges are calculated apart, in the same functional on a k-mesh, and lined up by the potential at its inner atoms. They are the bulk material's, and lack a thin layer's confinement, though a monolayer's are those of the lone sheet. A crystal's have r²SCAN's shift from spin–orbit coupling, which nothing else has, and a glass's lie in the tails of its bands. Against 10 measured activation energies of H₂'s reaction with dangling bonds and of the H's loss, with zero-point terms, HSE06 was 0.35 eV off on average (16% of their size). That missed our marks, but beat predicting no change between like cases. The others' mean misses were: HISS 0.36 eV (17%), r²SCAN 0.39 eV (18%). At the Si and Ge of a channel, its barriers counted from H₂ in the gas were on average 0.33 eV too low (21%), and its energies to free an H atom 0.48 eV too high (18%). Some of the measured barriers count from H₂ dissolved in the oxide, which could move that first error by 0.1 eV (6%) either way. Those are all in Si, SiGe, SiC or SiO₂, and no other material's, passivant's or step's energy was checked. r²SCAN's anharmonic X–H stretches were on average 2.6% from 12 measured ones, some of them on free surfaces. That failed our check, as it did no better between like cases than predicting no change. Against 10 measured levels of dangling bonds at Si and SiC under SiO₂, HSE06 was 0.58 eV off on average (28% of the gap). That failed our check, as it did no better between like cases than predicting no change. On Si its +1/0 levels were on average 0.31 eV too low (28%), and its 0/−1 levels 0.13 eV too high (12%). On SiC those of a C adatom over a second-layer C, which may not be the measured centre, were 2.01 eV too high (62%). Against 46 measured levels of main-group defects in bulk crystals, placed in the middle of such stacks' channels, HSE06 gave a value for 43, and was 0.13 eV off on average (7% of the gap). That missed our marks, but beat predicting no change between like cases. Against 24 measured levels of transition metals placed likewise, HSE06 was 0.18 eV off on average (13% of the gap). That passed our check. Against 9 measured levels in insulators, which are less surely assigned, HSE06 gave a value for 7, and was 0.54 eV off on average (8% of the insulator's calculated gap), mostly too low. That missed our marks, but beat predicting no change between like cases. Against 36 measured valence offsets at insulators, HSE06 was 0.73 eV off on average (36% of their size), mostly too low. That missed our marks, but beat predicting no change between like cases. HSE06's isotropic hyperfine couplings were a median of 22% from 9 measured ones. That missed our marks, but beat predicting no change between like cases."], "members": [{"member": "at a depth of 0.6 Å (O142, which was bonded to one Ga, one Hf and one Zn)", "note": "In HSE06 these two charges are never the lowest together. In HSE06's charge +3 the passivant has left the vacancy's neighbours, and bonds only to O213. The vacancy has itself moved or spread, so that charge's energies and levels include a rearrangement. In HSE06's charge +2 the passivant has left the vacancy's neighbours, and bonds only to O254. The vacancy has itself moved or spread, so that charge's energies and levels include a rearrangement. This site's other passivants may count from the higher form, so their energies needn't compare with these. Bare: In HSE06's charge +2 the form given has rebonded, so that the defect left the site at which it was made, or spread into the glass. A level to a charge that stayed includes that rearrangement, which needn't be undone when the carrier returns. Bare: In r²SCAN charge +2 lies 1.48 eV lower, by its relaxation alone, once the defect has moved in another way, which isn't counted here. With the passivant: In r²SCAN charge +3 lies 0.62 eV lower, by its relaxation alone, once the defect has moved to a site nearby, which isn't counted here. With the passivant: In HSE06 these atoms have left their sites in the clean stack, by up to 1.7 Å: in charge +3, O104; in charge +2, O190. The energies and levels of such a charge include that rearrangement. With the passivant: In charge +1 the atoms ended in different forms in HSE06 and r²SCAN, so part of their difference is one of structure. With the passivant: In HSE06's charge +3 the stack has rebonded well beyond the defect, and an atom over 5 Å away has moved by over 1 Å. Its energy and levels include that rearrangement. ", "HSE06": 1.52, "TASK": 0.28, "r²SCAN": 0.61}, {"member": "at a depth of 1.8 Å (O92, which was bonded to two Zn, one Ga and one In)", "note": "In HSE06 these two charges are never the lowest together. In HSE06's charge +3 the passivant has left the vacancy's neighbours, and bonds only to O137. That charge's energies and levels are those of the open vacancy with the passivant beside it. In HSE06's charge +2 the passivant has left the vacancy's neighbours, and bonds only to O111. The vacancy has itself moved or spread, so that charge's energies and levels include a rearrangement. In HSE06's charge +1 the passivant has left the vacancy's neighbours, and bonds only to O111. The vacancy has itself moved or spread, so that charge's energies and levels include a rearrangement. With the passivant: In HSE06 these atoms have left their sites in the clean stack, by up to 1.9 Å: in charge +2 and +1, O83. The energies and levels of such a charge include that rearrangement.", "HSE06": 2.52, "HISS": 3.12}]}]}